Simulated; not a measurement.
{"formula": "Mg2MnIr5B2", "space_group": "P4/mbm", "property": "magnetic ground state among collinear orders", "method": {"name": "r²SCAN", "program": "dft", "known_error": "On metals of V to Ni other than oxides and halides in our tests, it told rightly whether a magnet has a net moment or is an antiferromagnet in 82 of 96, made strong magnets' net moments 14% too large on average, and gave moments to 13 of 22 that have no magnetic order. Its competing phases and elements may have used one too. Put on one zero, their energies agreed within 0.13 meV per atom in nine of ten, but about one magnetic run in fifty ended in another state."}, "notes": ["The moments are spins alone, and a site's is that within a sphere whose radius is about 0.4 of its atom's shortest bond.", "A label such as Ir2 counts that element's sites, in the structure's order.", "The values with spin–orbit coupling rest on a further run, with no atom moved and the spins started along c. All the others leave it out.", "r²SCAN can give a metal moments that are too large, or that the real one lacks, and can choose the wrong order."], "caution": "Some of these results are doubtful; see the notes after them.", "values": {"magnetic_order": "antiferromagnetic", "kind_of_order_is_decided_in_this_method": true, "net_moment_μB_per_formula_unit": 0.0, "site_moments_μB": {"Mn": [3.42, -3.42], "Ir2": [0.04, -0.04, 0.0]}, "with_spin_orbit": {"sizes_of_spin_moments_μB": {"Mn": 3.41}}, "without_it_on_the_same_k_points": {"sizes_of_spin_moments_μB": {"Mn": 3.42}}, "list_of_orders": [{"order": "the ground state's order (spins opposed in half of the Mn–Mn pairs at 2.93 Å and all at 6.65 Å)", "energy_meV_per_magnetic_atom": -129}, {"order": "spins opposed in all of the Mn–Mn pairs at 2.93 Å and all at 6.65 Å", "energy_meV_per_magnetic_atom": -54}, {"order": "spins opposed in none of the Mn–Mn pairs at 2.93 Å and all at 6.65 Å", "energy_meV_per_magnetic_atom": -53}, {"order": "spins opposed in none of the Mn–Mn pairs at 2.93 Å and half at 6.65 Å", "energy_meV_per_magnetic_atom": -39}, {"order": "parallel spins", "energy_meV_per_magnetic_atom": 0}]}, "structure": {"cell": {"a": 9.415, "c": 2.915}, "sites": [["Mg", "4g", 0.177, 0.677, 0], ["Mn", "2a", 0, 0, 0], ["Ir", "2c", 0, 0.5, 0.5], ["Ir", "8j", 0.0708, 0.2155, 0.5], ["B", "4g", 0.375, 0.875, 0]], "relaxed_in": "r²SCAN", "starting_structure": "a calculated one from the Materials Project"}, "ground_state": {"method": "r²SCAN", "program": "dft", "energy_above_hull_meV_per_atom": 0}, "notes_on_the_results": {"notes": ["By their coarse meshes of k-points, the list's energies can be several meV off.", "Spins are opposed in half of the Mn–Mn pairs at 2.92 Å.", "This is the lowest state found from seven collinear starts. The list's distances and energies, per Mn, are from rougher runs with fewer k-points, on the structure relaxed from parallel spins. With the two compared states relaxed and with the full k-points, this state lies 127 meV per Mn below parallel spins. The list leaves out further states, from −30 up."]}}